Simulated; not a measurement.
{"series": "Ions by the loss of Cl from MCl2(CO)3, in the gas", "what_changes": "the central atom, M", "about": "These values are gathered from the members' own records, and the series may have further members that aren't given here. A pair of members is compared in the methods that have both. The methods disagree on it if two put it in opposite orders, each by more than any stated margin, and it's otherwise too close to tell if one is within that margin. Signs are counted likewise. A percentage is null where the mean size is within the margin. Agreement between methods doesn't show that they're right.", "quantities": [{"quantity": "the threshold at 0 K of dissociative attachment, with the electron on what is lost, in eV", "methods_and_checks": ["A threshold is the least energy that an electron has to bring for the parts at rest, with no barrier or resonance calculated, and a negative one means that the step gives out energy. Single points in PySCF, in a triple-zeta basis with diffuse functions (quadruple zeta for CCSD(T)), on ωB97X-D3(BJ) structures, with a shared spin–orbit shift and, unless the value is vertical, zero-point energy. A member may never have been made. Each ion has the lowest form that any start reached. Other isomers weren't searched for, and may lie lower. Thresholds of attachment aren't checked against measurements."], "members": [{"member": "e⁻ + MoCl2(CO)3 → MoCl(CO)3 + Cl⁻", "note": "The methods disagree on the spin of MoCl2(CO)3: the triplet is lower in ωB97M-V, by up to 0.08 eV. The relaxed MoCl2(CO)3 is taken as the singlet in every method.", "ωB97M-V": -0.51, "PBE0-D3(BJ)": -0.48, "r²SCAN-D4": -0.46, "B2GP-PLYP-D3(BJ)": -0.46}, {"member": "e⁻ + FeCl2(CO)3 → FeCl(CO)3 + Cl⁻", "note": "The methods disagree on the spin of FeCl2(CO)3: the triplet is lower in r²SCAN-D4, by up to 0.37 eV. The relaxed FeCl2(CO)3 is taken as the quintet in every method. The methods disagree on the spin of FeCl2(CO)3: the singlet is lower in r²SCAN-D4, by up to 0.57 eV. The relaxed FeCl2(CO)3 is taken as the quintet in every method. Its own record has more doubts.", "PBE0-D3(BJ)": -0.8, "r²SCAN-D4": -1.61, "B2GP-PLYP-D3(BJ)": -1.38}, {"member": "e⁻ + RuCl2(CO)3 → RuCl(CO)3 + Cl⁻", "ωB97M-V": -0.7, "PBE0-D3(BJ)": -0.54, "r²SCAN-D4": -0.4, "B2GP-PLYP-D3(BJ)": -0.49}]}, {"quantity": "the threshold at 0 K of dissociative ionisation, in eV", "methods_and_checks": ["A threshold is the least energy that an electron has to bring for the parts at rest, with no barrier or resonance calculated, and a negative one means that the step gives out energy. Single points in PySCF, in a triple-zeta basis with diffuse functions (quadruple zeta for CCSD(T)), on ωB97X-D3(BJ) structures, with a shared spin–orbit shift and, unless the value is vertical, zero-point energy. A member may never have been made. Each ion has the lowest form that any start reached. Other isomers weren't searched for, and may lie lower. The check that follows covers only the members that are marked as within it. On 16 measured thresholds of dissociative ionisation (of halomethanes, three hydrides and three carbonyls), ωB97M-V is off by a mean of 0.25 eV (2.1%), which passes the limit of 3% that was set beforehand, as do its trends."], "members": [{"member": "e⁻ + MoCl2(CO)3 → MoCl(CO)3⁺ + Cl + 2 e⁻", "note": "The methods disagree on the spin of MoCl2(CO)3: the triplet is lower in ωB97M-V, by up to 0.08 eV. The relaxed MoCl2(CO)3 is taken as the singlet in every method.", "ωB97M-V": 11.21, "PBE0-D3(BJ)": 11.47, "r²SCAN-D4": 11.63, "B2GP-PLYP-D3(BJ)": 11.56}, {"member": "e⁻ + FeCl2(CO)3 → FeCl(CO)3⁺ + Cl + 2 e⁻", "note": "The methods disagree on the spin of FeCl2(CO)3: the triplet is lower in r²SCAN-D4, by up to 0.37 eV. The relaxed FeCl2(CO)3 is taken as the quintet in every method. The methods disagree on the spin of FeCl2(CO)3: the singlet is lower in r²SCAN-D4, by up to 0.57 eV. The relaxed FeCl2(CO)3 is taken as the quintet in every method.", "ωB97M-V": 10.54, "PBE0-D3(BJ)": 10.45, "r²SCAN-D4": 10.5, "B2GP-PLYP-D3(BJ)": 10.42}, {"member": "e⁻ + RuCl2(CO)3 → RuCl(CO)3⁺ + Cl + 2 e⁻", "ωB97M-V": 10.94, "PBE0-D3(BJ)": 11.01, "r²SCAN-D4": 11.13, "B2GP-PLYP-D3(BJ)": 11.06}], "agreement": {"margin": 0.05, "all methods": {"on_each_member's_sign": {"agree": 3, "disagree": 0}, "on_each_pair's_order": {"agree": 3, "disagree": 0}}, "PBE0-D3(BJ) against ωB97M-V": {"on_each_member's_sign": {"agree": 3, "disagree": 0}, "on_each_pair's_order": {"agree": 3, "disagree": 0}, "mean_difference": 0.08, "mean_absolute_difference_as_percent_of_the_mean_size": 1.3, "mean_absolute_difference_in_changes_between_members_as_percent_of_their_mean_size": 52.2}, "r²SCAN-D4 against ωB97M-V": {"on_each_member's_sign": {"agree": 3, "disagree": 0}, "on_each_pair's_order": {"agree": 3, "disagree": 0}, "mean_difference": 0.19, "mean_absolute_difference_as_percent_of_the_mean_size": 2.0, "mean_absolute_difference_in_changes_between_members_as_percent_of_their_mean_size": 68.7}, "B2GP-PLYP-D3(BJ) against ωB97M-V": {"on_each_member's_sign": {"agree": 3, "disagree": 0}, "on_each_pair's_order": {"agree": 3, "disagree": 0}, "mean_difference": 0.117, "mean_absolute_difference_as_percent_of_the_mean_size": 1.8, "mean_absolute_difference_in_changes_between_members_as_percent_of_their_mean_size": 70.1}}}, {"quantity": "the threshold at 0 K of dissociative attachment, with the electron on what remains, in eV", "methods_and_checks": ["A threshold is the least energy that an electron has to bring for the parts at rest, with no barrier or resonance calculated, and a negative one means that the step gives out energy. Single points in PySCF, in a triple-zeta basis with diffuse functions (quadruple zeta for CCSD(T)), on ωB97X-D3(BJ) structures, with a shared spin–orbit shift and, unless the value is vertical, zero-point energy. A member may never have been made. Each ion has the lowest form that any start reached. Other isomers weren't searched for, and may lie lower. Thresholds of attachment aren't checked against measurements."], "members": [{"member": "e⁻ + MoCl2(CO)3 → MoCl(CO)3⁻ + Cl", "note": "The methods disagree on the spin of MoCl2(CO)3: the triplet is lower in ωB97M-V, by up to 0.08 eV. The relaxed MoCl2(CO)3 is taken as the singlet in every method.", "ωB97M-V": -0.14, "PBE0-D3(BJ)": -0.4, "r²SCAN-D4": -0.4, "B2GP-PLYP-D3(BJ)": -0.64}, {"member": "e⁻ + FeCl2(CO)3 → FeCl(CO)3⁻ + Cl", "note": "The methods disagree on the spin of FeCl2(CO)3: the triplet is lower in r²SCAN-D4, by up to 0.37 eV. The relaxed FeCl2(CO)3 is taken as the quintet in every method. The methods disagree on the spin of FeCl2(CO)3: the singlet is lower in r²SCAN-D4, by up to 0.57 eV. The relaxed FeCl2(CO)3 is taken as the quintet in every method. Its own record has more doubts.", "ωB97M-V": 0.65, "PBE0-D3(BJ)": -0.03, "r²SCAN-D4": -1.05, "B2GP-PLYP-D3(BJ)": 0.14}, {"member": "e⁻ + RuCl2(CO)3 → RuCl(CO)3⁻ + Cl", "ωB97M-V": 0.33, "PBE0-D3(BJ)": 0.2, "r²SCAN-D4": 0.19, "B2GP-PLYP-D3(BJ)": -0.22}], "agreement": {"margin": 0.05, "all methods": {"on_each_member's_sign": {"agree": 1, "disagree": 2}, "on_each_pair's_order": {"agree": 1, "disagree": 2}}, "PBE0-D3(BJ) against ωB97M-V": {"on_each_member's_sign": {"agree": 2, "disagree": 0, "too_close_to_tell": 1}, "on_each_pair's_order": {"agree": 2, "disagree": 1}, "mean_difference": -0.357, "mean_absolute_difference_as_percent_of_the_mean_size": 95.5, "mean_absolute_difference_in_changes_between_members_as_percent_of_their_mean_size": 69.6}, "r²SCAN-D4 against ωB97M-V": {"on_each_member's_sign": {"agree": 2, "disagree": 1}, "on_each_pair's_order": {"agree": 1, "disagree": 2}, "mean_difference": -0.7, "mean_absolute_difference_as_percent_of_the_mean_size": 187.5, "mean_absolute_difference_in_changes_between_members_as_percent_of_their_mean_size": 197.5}, "B2GP-PLYP-D3(BJ) against ωB97M-V": {"on_each_member's_sign": {"agree": 2, "disagree": 1}, "on_each_pair's_order": {"agree": 3, "disagree": 0}, "mean_difference": -0.52, "mean_absolute_difference_as_percent_of_the_mean_size": 139.3, "mean_absolute_difference_in_changes_between_members_as_percent_of_their_mean_size": 6.3}}}]}